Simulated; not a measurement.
{"film": "amorphous In–W–Zn oxide (In:W:Zn = 3:1:2)", "defect": "one H in an oxygen vacancy", "series": "Single H atoms in oxygen vacancies in amorphous In–W–Zn oxide (In:W:Zn = 3:1:2), from site to site", "method": "Plane-wave PAW DFT in our DFT code, at the one k-point (¼, ¼, ¼) and at the film's own fixed lattice. r²SCAN found the structures, with the middle of a smooth cutoff at 330 eV in the searches and then at 540 eV. HSE06, DD-PBE0 and HISS are single points at those structures, at 510 eV. DD-PBE0 has 1/ε∞ = 0.254 of exact exchange, by the film's calculated ε∞, and HISS is a double range-separated hybrid. An even number of electrons was relaxed without spin, and then tested for a lower magnetic state in r²SCAN, but in the hybrids' single points only at saddles with a narrow gap, and where W has about a fifth or more of r²SCAN's highest filled level. \"HSE06, relaxed\" is no single point, but has each structure converged again in HSE06. At each charge DFT relaxed starting structures about the site, and for a full shell that stayed there a learned potential proposed more. The lowest form at the site was taken, which needn't be the lowest in the cell. Where hops were searched, it then settled, step by step, into any lower minimum that it reaches with its electrons kept, either over less than 0.2 eV or, if that minimum is no hop away, by a way no higher than its lowest hop. Values are for the settled form unless they say otherwise. No search was made for single electrons on one or two W ions, which r²SCAN may not hold. Only forms with the H on metal were searched, and a hydroxyl beside trapped electrons may lie lower, as one did by 1.1 eV in r²SCAN in a cell of amorphous SnO₂. Further electrons count as the defect's if a metal within 4.2 Å of the H has a good share of them, so their trap may be a new bond beside it. Some starts at −1 moved metals, an O or the H by 1 to 3 Å to make room for one, and how fast such a form arises is unknown. The learned potential followed up only the first round of those starts, and only where that gave a new or lower form. A formation energy has the Fermi level at the conduction edge, counts O from ½O₂ and H from ½H₂ at rest, and has Kumagai and Oba's correction for a charge's images. A level (q/q′) is the Fermi level at which those charges tie. Levels are counted from the same method's conduction edge in the perfect cell, with its atoms at rest, so a negative one is in the gap and a positive one in the band. That edge is at Γ, from a 2×2×2 mesh. Electrons that spread over more than a quarter of the atoms are the band's, and give no value. Atoms' shares and charges, lengths and harmonic wavenumbers are r²SCAN's. A free energy adds the ideal gas and three modes for each atom that comes or goes, and no other change in the film's vibrations or edges. To see whether the glass itself had relaxed, each full shell's form was undone, with any missing O put back in the best of up to 25 holes. A form one hop away wasn't, and may include such a gain. It's the end of one of the lowest few hops, and others may end lower. A metal counts as bonded to O and to H within 2.65 and 2.45 Å for In, 2.55 and 2.25 Å for W and 2.5 and 2.25 Å for Zn. A bond to O is broken or made if it passes that by 0.15 Å on both sides. Coordinates are in Å from the O, the vacant site, the H or the middle of two H.", "film's_making": "The film is modelled by 6 cubic and periodic cells of 155 atoms, with no surface and no hydrogen of their own. They're fully oxidised (In at +3, W at +6, Zn at +2), so no cation dopes them, and they have no carriers. A learned potential cooled each from a melt, at 30 K/ps from 1,900 to 700 K, at no pressure. Its cations began mixed at random, and cells so small can't show whether they would separate. r²SCAN relaxed the cells to zero pressure, though a cube keeps a shear stress, mostly of 1 to 2 GPa, and aged them: it put a vacancy (neutral, and +2) or a proton at each O, or a hydride beside each metal atom, relaxed, undid that and relaxed again, and kept forms that were over 0.04 eV lower with no O–O or metal–metal bond. A wider search can still find lower ones. A sputtered or ALD film isn't made so, and its structure may differ.", "known_errors": "A random sample of defects was repeated, across some tens of amorphous oxides of In or Sn with various other cations. At the same structures, 34 r²SCAN levels differed in VASP by 0.03 eV, and 70 formation energies by 0.05 (root mean squares; 2 and 4% of the gap). From each method's conduction edge, 136 levels lay on average 0.53 eV higher in r²SCAN than in the RPA with G₀W₀'s edge, and 0.38 higher in HSE06 (20 and 14% of G₀W₀'s gap). DD-PBE0's and HISS's differed from the RPA's by 2 and 4% of it (root mean squares), though their gaps are 19 and 23% wider. None of those was a one-electron level, or that of a hydroxyl's own search. The following tests are of the same methods in amorphous In–Ga–Zn oxides, and not in this film. At 34 sites r²SCAN's search was repeated with twice the effort and another seed. Of their 60 forms, 49 kept their energy within 0.05 eV. Seven came out lower, by up to 0.4 eV (about 30% of r²SCAN's gap), and four higher, by up to 0.75. Forms in five compositions were relaxed again in cells eight times as large, in r²SCAN at the lower cutoff and with no new search. Some bare vacancies then gave their electrons to the band, and fell by 0.4 to 1.5 eV (30% of r²SCAN's gap or more), so the small cell can hold forms that a film wouldn't. They were all three neutral ones whose filled level lay within 0.3 eV of the conduction edge, three of 13 from there to 0.7, and seven of nine at +1 within 0.6, but none of 13 deeper forms. With electrons kept at the defect, 39 levels moved by 0.05 eV (root mean square; 4% of that gap), and 81 formation energies by 0.06, but 20 others, in which more than five atoms move over 0.5 Å, by 0.18 (15%). Those tests were made before starts that rearrange the film were added at −1. With about twice the starts, that form's energy then stayed within 0.05 eV at 11 of 16 sites, fell at two, by up to 0.7 eV (about half of r²SCAN's gap), and rose at three, by up to 0.5. In cells eight times as large, 20 forms with two electrons trapped beside one H were relaxed again too. Five of the nine whose filled level lay over r²SCAN's conduction edge or within 0.3 eV of it gave them to the band, but none of 11 deeper ones. With their electrons kept, their levels moved by 0.05 eV (root mean square; 3% of r²SCAN's gap).", "lab_check": "Nothing that this method gives for defects in this film has been checked against measurements. Against six measured amorphous oxides with Sn or Mg, HSE06's gaps were on average 31% too narrow, and HISS's and DD-PBE0's 12 and 15% off (root mean squares). What follows is of the same method in oxides of In, Ga and Zn alone. We found no measured thermodynamic level or formation energy of this defect in an amorphous film, so those and their trends with composition are unchecked. In crystalline ZnO, r²SCAN makes H on an O site a shallow donor, as is observed. Five of hydrogen's harmonic wavenumbers in crystalline ZnO and In₂O₃ were 5.3% from measured ones in r²SCAN (root mean square, with the stretches' anharmonicity taken out), which just misses our bar of 5%. This defect's two were 8% low and 5% high. HSE06's gap of amorphous InGaZnO₄ is 21% under measured ones, and DD-PBE0's and HISS's are 8 to 9% over.", "cell": {"atoms": "In30 W10 Zn20 O95", "side_Å": 12.56, "film's_density_g/cm³": 6.67}, "site": "cell 5, site 111 (In2W), an O that was chosen at random, apart from its cell's others", "that_O_in_the_perfect_film": {"its_metals_(and_how_many_O_each_has)": "W at 2.03 Å (5 O), In at 2.11 Å (5 O), In at 2.21 Å (6 O)", "Bader_charge_e": -1.24, "electron's_potential_energy_over_the_mean_at_O_eV": -0.0, "atoms_within_3.5_Å_xyz": "O 0.00 0.00 0.00; W -1.64 0.02 1.19; In 1.36 1.59 0.24; In 1.22 -1.84 -0.06; O -0.49 1.11 2.25; O -1.47 -1.76 1.14; O 2.39 -0.21 1.21; O -2.70 0.83 -0.08; O -0.02 -0.93 -2.84; O 2.38 -1.00 -1.63; In 1.22 -0.30 2.99; O 0.41 3.06 -1.08; O 0.91 -2.44 2.02"}, "cell's_gap_eV": {"r²SCAN": 1.87, "HSE06": 2.98, "DD-PBE0": 3.73, "HISS": 3.85, "HSE06, relaxed": 3.05}, "calculated_static_permittivity_in_the_correction": 18.7, "charges": [{"charge": "+1", "starting_structures": "25", "hydrogen_is": "H on metal", "hydrogen": [{"nearest_O_Å": 2.608, "its_metals": "In at 1.75 Å (4 O)", "Bader_charge_e": -0.39}], "from_the_chosen_site_Å": 0.49, "film's_change": {"furthest_move": "O by 0.82 Å", "move_over_0.5_Å": "2 O and 2 Zn", "bonds_broken": "1 Zn–O", "bonds_made": "1 In–O and 2 Zn–O"}, "atoms_within_3.5_Å_xyz": "H 0.00 0.00 0.00; In 1.15 1.27 0.36; W -2.05 -0.25 1.58; O -1.35 -1.85 1.25; O 2.21 -0.72 1.36; O -0.80 0.73 2.47; In 1.27 -2.39 0.18; O -0.07 -1.43 -2.31; O -2.74 0.71 0.20; O 0.23 2.79 -0.92; O 2.40 -1.48 -1.35; W 1.54 -0.92 -2.92; In 1.10 -0.78 3.18; O 1.22 0.86 -3.11; O 2.88 1.81 -0.71; Zn -2.71 1.37 -1.73", "H's_wavenumbers_cm⁻¹": [1648, 667, 614], "formation_energy_eV": {"r²SCAN": 3.62, "HSE06": 3.59, "DD-PBE0": 3.93, "HISS": 4.22, "HSE06, relaxed": 3.58}, "of_which_the_images'_correction_in_r²SCAN_eV": 0.08, "a_lower_form_one_hop_away": {"hop": "from H on metal to a hydroxyl", "barrier_in_r²SCAN_eV": 0.73, "formation_energy_eV": {"r²SCAN": 3.21, "HSE06": 3.02, "DD-PBE0": 3.37, "HISS": 3.62, "HSE06, relaxed": 3.05}}, "to_add_for_a_free_energy_eV": {"for its H, against 0.05 bar of H₂": {"100 °C": 0.29}, "note": "Those two gases can't be in equilibrium together. In H₂, water sets a far lower potential for O, which wasn't calculated."}}, {"charge": "0", "starting_structures": "9, of which 8 gave electrons to the conduction band", "hydrogen_is": "H on metal", "hydrogen": [{"nearest_O_Å": 2.585, "its_metals": "Zn at 1.60 Å (4 O), Zn at 2.01 Å (4 O)", "Bader_charge_e": -0.41}], "trapped_electrons": {"of_the_highest_filled_level": "In with 3 O has 34% (and gains 0.54 e)"}, "from_the_chosen_site_Å": 2.13, "film's_change": {"furthest_move": "O by 0.94 Å", "move_over_0.5_Å": "6 O, 2 Zn and 1 W", "bonds_broken": "1 Zn–O", "bonds_made": "2 In–O and 2 Zn–O"}, "trapped_electrons'_Kohn–Sham_level_eV": {"r²SCAN": -0.82, "HSE06": -1.39, "DD-PBE0": -2.1, "HISS": -1.93, "HSE06, relaxed": -1.47}, "formation_energy_eV": {"r²SCAN": 4.39, "HSE06": 4.25, "DD-PBE0": 4.26, "HISS": 4.61, "HSE06, relaxed": 4.23}}, {"charge": "−1", "starting_structures": "66, of which 23 gave electrons to the conduction band, 6 trapped their charge elsewhere in the film and 2 went to another place or bonding", "hydrogen_is": "H on metal", "hydrogen": [{"nearest_O_Å": 2.56, "its_metals": "Zn at 1.59 Å (4 O), Zn at 1.98 Å (4 O)", "Bader_charge_e": -0.4}], "trapped_electrons": {"of_the_highest_filled_level": "In with 3 O has 31% (and gains 0.91 e), In with 5 O has 7% (and gains 0.15 e)", "closest_of_those_metals": "In–In at 3.09 Å, against 3.34 in the perfect film"}, "from_the_chosen_site_Å": 2.17, "film's_change": {"furthest_move": "O by 1.09 Å", "move_over_0.5_Å": "8 O, 1 Zn, 1 W and 1 In", "bonds_broken": "3 In–O and 1 Zn–O", "bonds_made": "3 In–O, 1 W–O and 2 Zn–O"}, "atoms_within_3.5_Å_xyz": "H 0.00 0.00 0.00; Zn -1.44 0.66 -0.10; Zn 0.79 1.38 -1.19; O 1.31 -2.15 -0.45; O 1.35 2.23 0.60; O -0.72 0.94 -2.41; O 2.27 0.19 -1.63; O -2.00 0.26 1.95; In 2.11 0.67 1.96; O -1.64 2.65 -0.06; O -3.23 -0.10 -0.53; W 2.74 -1.54 -1.43", "H's_wavenumbers_cm⁻¹": [1665, 780, 613], "trapped_electrons'_Kohn–Sham_level_eV": {"r²SCAN": -0.74, "HSE06": -1.29, "DD-PBE0": -2.0, "HISS": -1.73, "HSE06, relaxed": -1.36}, "formation_energy_eV": {"r²SCAN": 4.02, "HSE06": 3.58, "DD-PBE0": 3.25, "HISS": 3.59, "HSE06, relaxed": 3.55}, "of_which_the_images'_correction_in_r²SCAN_eV": 0.08, "to_add_for_a_free_energy_eV": {"note": "Those two gases can't be in equilibrium together. In H₂, water sets a far lower potential for O, which wasn't calculated."}}], "level_(+1/−1)_from_the_conduction_edge_eV": {"r²SCAN": 0.2, "HSE06": 0.0, "DD-PBE0": -0.34, "HISS": -0.32, "HSE06, relaxed": -0.02}, "that_level_with_the_lower_forms_one_hop_away_eV": {"r²SCAN": 0.41, "HSE06": 0.28, "DD-PBE0": -0.06, "HISS": -0.02, "HSE06, relaxed": 0.25}, "stable_charge_at_the_conduction_edge,_before_any_hop": {"r²SCAN": "+1", "HSE06": "−1", "DD-PBE0": "−1", "HISS": "−1", "HSE06, relaxed": "−1"}, "those_methods_agree_on_it": false, "formation_energy_of_this_site's_vacancy_with_no_H,_before_any_settling_elsewhere,_by_charge_eV": {"+2": {"r²SCAN": 3.89, "HSE06": 4.09, "DD-PBE0": 4.78, "HISS": 5.03, "HSE06, relaxed": 4.13}, "0": {"r²SCAN": 3.58, "HSE06": 3.25, "DD-PBE0": 3.27, "HISS": 3.63, "HSE06, relaxed": 3.25}}, "energy_of_filling_it_from_H₂,_for_each_H,_with_electrons_at_the_conduction_edge_eV": {"from charge 0 to +1": {"r²SCAN": 0.04, "HSE06": 0.34, "DD-PBE0": 0.67, "HISS": 0.58, "HSE06, relaxed": 0.33}, "from charge +2 to +1": {"r²SCAN": -0.27, "HSE06": -0.5, "DD-PBE0": -0.85, "HISS": -0.81, "HSE06, relaxed": -0.55}}, "notes": ["In HSE06 and relaxed HSE06, the other charge is the stable one after that hop."], "note_on_the_runs": "A run of rough relaxations has up to four, with the time of all and the steps of the longest.", "run_times": ["rough r²SCAN relaxations of a search, in our DFT code, 56 runs (155 atoms): 52 to 1,348 s each on 4 vCPUs (AMD EPYC, Intel Xeon).", "relaxations with a learned potential, and not DFT, 2 runs (155 atoms): 8 to 9 s each on one shared H100.", "r²SCAN relaxation and single point, in our DFT code, 4 runs (155 atoms): 280 to 836 s each on 8 vCPUs (AMD EPYC, Intel Xeon).", "single points in HSE06, DD-PBE0, HISS, with the search for lower states, in our DFT code, 4 runs (155 atoms): 45 to 86 s each on one H100.", "HSE06 relaxation and single point, in our DFT code, 4 runs (155 atoms): 29 to 47 s each on one H100.", "r²SCAN force constants by finite differences, in our DFT code, 3 runs (155 atoms): 166 to 252 s each on 8 vCPUs (AMD EPYC, Intel Xeon).", "the molecule O₂ in each method, in our DFT code (2 atoms): 59 s on one H200.", "the molecule H₂ in each method, in our DFT code (2 atoms): 42 s on one H200.", "single points in r²SCAN, HSE06, DD-PBE0, HISS, with the search for lower states, in our DFT code (155 atoms): 114 s on one H100.", "single points in HSE06, with the search for lower states, in our DFT code (155 atoms): 40 s on one H100."]}